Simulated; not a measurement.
{"formula": "CaLa3Al2", "space_group": "Pmc2_1", "property": "relaxed structure and formation energy", "method": {"name": "r²SCAN", "program": "dft", "known_error": "On alloys and other crystals with few anions or none in our tests, it missed measured formation enthalpies by 0.05 eV per atom and volumes by 1.5% on average. Its competing phases and elements may have used any of our builds. Put on one zero, their energies agreed within 0.13 meV per atom in nine of ten, but about one magnetic run in fifty ended in another state."}, "notes": ["The hull is built from a list of measured and predicted phases of these elements, in the same method. Most of those were relaxed by a learned potential and then loosely by DFT, which in a few left the potential's cell as it was.", "The states at the Fermi level are averaged over about 0.1 eV.", "A label such as La1 counts that element's sites, in the structure's order.", "The formation energy is relative to fcc Ca, double hcp La and fcc Al."], "caution": "Some of these results are doubtful; see the notes after them.", "values": {"formation_energy_eV_per_atom": -0.298, "energy_above_hull_meV_per_atom": 30, "cohesive_energy_eV_per_atom": 3.81, "band_gap_eV": 0.0, "states_at_fermi_level_per_eV_per_atom": 0.93, "unenhanced_sommerfeld_coefficient_mJ_per_K2_per_mol_of_atoms": 2.19, "density_g_per_cm3": 4.62, "volume_Å3_per_atom": 30.58, "magnetic_order": "ferromagnetic", "kind_of_order_is_decided_in_this_method": false, "net_moment_μB_per_formula_unit": 0.31, "dimensions_of_bonding": 3, "is_polar": true, "nearest_neighbours_Å": {"La–Al": 3.15, "Ca–Al": 3.43}, "neighbours": {"Ca": "5 Al (1 at 3.43, 2 at 3.44 and 2 at 3.71 Å), 2 Ca at 3.52 Å and 6 La at 3.55 to 3.76 Å", "La1": "5 Al at 3.20 to 3.55 Å, 2 Ca at 3.55 and 3.76 Å and 4 La (2 at 3.55 and 2 at 3.74 Å)", "La2": "5 Al at 3.15 to 3.56 Å, 2 La at 3.49 and 3.87 Å and 4 Ca (2 at 3.57 and 2 at 3.67 Å)", "La3": "6 Al at 3.38 to 4.14 Å and 8 La at 3.49 to 3.87 Å", "Al1": "9 La at 3.20 to 3.77 Å and 1 Ca at 3.43 Å", "Al2": "7 La (6 at 3.15 to 3.56 and 1 at 4.14 Å) and 4 Ca (2 at 3.44 and 2 at 3.71 Å)"}, "lowest_mixture_of_other_formulas": [{"formula": "CaLaAl", "space_group": "P6_3/mmc", "share_of_atoms": 0.5, "formation_energy_eV_per_atom": -0.328, "structure_is_from": "OQMD"}, {"formula": "La3Al", "space_group": "P6_3/mmc", "share_of_atoms": 0.333, "formation_energy_eV_per_atom": -0.259, "structure_is_from": "the Materials Project"}, {"formula": "LaAl", "space_group": "Cmcm", "share_of_atoms": 0.167, "formation_energy_eV_per_atom": -0.466, "structure_is_from": "the Materials Project"}], "energy_above_that_mixture_meV_per_atom": 30}, "structure": {"cell": {"a": 5.427, "b": 9.698, "c": 6.973}, "sites": [["Ca", "2a", 0, 0.026, 0], ["La", "2a", 0, 0.3294, 0.2839], ["La", "2b", 0.5, 0.1677, 0.7317], ["La", "2b", 0.5, 0.4646, 0.0153], ["Al", "2a", 0, 0.3402, 0.7743], ["Al", "2b", 0.5, 0.1569, 0.2419]], "relaxed_in": "r²SCAN", "before_relaxation": {"source": "a calculated one from the Alexandria database", "space_group": "Pmc2_1", "cell": {"a": 5.419, "b": 9.759, "c": 6.904}, "sites": [["Ca", "2a", 0, 0.0321, 0], ["La", "2a", 0, 0.3276, 0.2993], ["La", "2b", 0.5, 0.1689, 0.7249], ["La", "2b", 0.5, 0.4618, 0.0193], ["Al", "2a", 0, 0.3427, 0.787], ["Al", "2b", 0.5, 0.1555, 0.2367]]}}, "notes_on_the_results": {"notes": ["DFT reaches this structure both by itself and after a learned potential has taken the relaxation's first steps. No distortion of lower symmetry was looked for, except any that an order of spins or orbitals brings, so the crystal may be unstable against one.", "Another structure of this formula, one from Alexandria in space group Pmma, lies 1 meV per atom above the crystal, which counts as a tie, and has nearly the same volume.", "The magnetic order is undecided, since the lowest states are too close to rank with confidence. DFT often gives a metal weak moments that the real one lacks, so this one's may not be real."]}, "run_times": {"relaxation_and_ground_state": ["The learned potential PET-MAD, first guess at the structure, which DFT may not use (12 atoms): 21 s on 4 vCPUs (AMD EPYC).", "r²SCAN single point, 7 runs (12 atoms): from 21 s (90 k-points, light settings) to 2.6 min (90 k-points, spin-polarised, light settings) on 4 vCPUs (AMD EPYC), summing to 7.6 min.", "r²SCAN single point, 5 runs (12 atoms): from 17 s (90 k-points, spin-polarised, light settings) to 66 s (315 k-points, spin-polarised) on 16 vCPUs (AMD EPYC), summing to 2.4 min.", "r²SCAN relaxation, 3 runs (12 atoms): from 15 s (54 k-points, 5 steps) to 2.0 min (120 k-points, spin-polarised, 8 steps) on 16 vCPUs (AMD EPYC), summing to 4.0 min.", "r²SCAN single point with band energies (12 atoms, 315 k-points, bands at 135 k-points, spin-polarised): 80 s on 16 vCPUs (AMD EPYC).", "Together these used 2.6 vCPU-hours."]}}